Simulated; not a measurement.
{"formula": "Ni3TeO6", "space_group": "R3", "property": "the band gap in the modified Becke–Johnson potential, a semilocal stand-in for a hybrid", "method": {"name": "the mBJ potential, starting from the crystal as relaxed in r²SCAN+U (U = 2.4 eV on Ni)", "program": "VASP 6.6.1", "run_in": "mBJ", "in_general": "Tran and Blaha's potential (2009) is made for gaps. It is self-consistent on the ground state's structure and magnetic order, without spin–orbit coupling. In our tests against measured gaps, it erred by 0.2 eV without bias for 29 common s–p semiconductors, where r²SCAN was 0.55 too low. mBJ averaged 0.7 too low for wide-gap insulators, 0.4 for empty d shells and 1.3 for copper(I). Open d shells can be far off. VASP gives the potential and its levels, and our own scripts find the band edges.", "caveats": ["The authors of mBJ fitted its two parameters to the measured band gaps of 23 solids, and this crystal may have been among them."]}, "values": {"band_gap_in_mBJ_in_eV": 2.92, "excess_of_the_least_direct_gap_over_the_band_gap_in_mBJ_in_eV": 0.02}, "structure": {"cell": {"a": 5.117, "c": 13.805}, "sites": [["Ni", "3a", 0, 0, 0], ["Ni", "3a", 0, 0, 0.2026], ["Ni", "3a", 0, 0, 0.4933], ["Te", "3a", 0, 0, 0.694], ["O", "9b", 0.0309, 0.6916, 0.7641], ["O", "9b", 0.0406, 0.3706, 0.2694]], "relaxed_in": "r²SCAN+U (U = 2.4 eV on Ni)", "starting_structure": "a measured one from the Crystallography Open Database"}, "notes_on_the_results": {"notes": ["Band gap in mBJ, by VASP, on the structure and in the magnetic order that r²SCAN+U gave: 2.92 eV, indirect. The least direct gap is 2.94 eV. That is in the zone of the magnetic cell, which is twice as large as the crystal's primitive cell and folds its bands.", "The potential's strength c, which follows from the cell's mean of |∇ρ|/ρ, is 1.43. Becke and Johnson's own potential has c = 1.", "Band gap in r²SCAN+U itself, by our DFT code in the ground state: 2.37 eV, indirect.", "Moments within atomic spheres in mBJ: Ni 1.78 μB (r²SCAN+U has 1.69)."]}, "run_times": {"this_calculation": ["VASP, mBJ ground state and band-edge search, including its r²SCAN start (20 atoms, 49 k-points, spin-polarised): 17 min on 16 vCPUs (AMD EPYC)."]}}